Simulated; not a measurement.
{"formula": "Sn4BiSbTe2", "space_group": "P2/m", "property": "band gap", "method": {"name": "HSE06, without phonons or spin–orbit coupling", "program": "dft", "known_error": "In our tests HSE06 closed several narrow gaps, of up to 0.3 eV, and an optical one of 0.75 eV. A zero can also be false where the real crystal has a lower symmetry."}, "notes": ["The calculation keeps the crystal's symmetry, so it could miss a gap that needs orbitals or charges to order, or atoms to pair."], "structure": {"cell": {"a": 7.658, "b": 4.343, "c": 7.719, "beta": 109.2}, "sites": [["Sn", "2m", 0.2566, 0, 0.7606], ["Sn", "2n", 0.253, 0.5, 0.242], ["Bi", "1a", 0, 0, 0], ["Sb", "1e", 0.5, 0.5, 0], ["Te", "1f", 0, 0.5, 0.5], ["Te", "1g", 0.5, 0, 0.5]], "relaxed_in": "r²SCAN+rVV10", "starting_structure": "a calculated one from the Alexandria database"}, "values": {"band_gap_eV": 0.0, "band_gap_with_spin_orbit_eV": null}, "ground_state": {"method": "r²SCAN+rVV10", "program": "dft", "energy_above_hull_meV_per_atom": 63, "band_gap_eV": 0.0, "band_gap_with_spin_orbit_eV": 0.0, "magnetic_order": "none"}, "notes_on_the_results": {"notes": ["HSE06 with spin–orbit coupling wasn't run, since so plain a metal would have no gap with it either."]}, "run_times": {"this_property": ["HSE06 single point with band energies (8 atoms, 54 k-points, bands at 12 k-points): 34 s on 16 vCPUs (Intel Xeon)."]}}